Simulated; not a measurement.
{"formula": "La4RuAu", "space_group": "C2/c", "property": "orbital make-up of the electronic states", "method": {"name": "r²SCAN, with Löwdin's projections of the states", "program": "our DFT code", "known_error": "In our tests on 61 crystals, our DFT code and VASP agreed within 0.05 eV on a centre and 1 point on a share nine times in ten, but another choice of orbitals often changes a share by 10 to 60% of itself, and typically moves a centre by 0.1 eV, or by 0.3 for an early metal's d and 0.7 for a metal's p."}, "notes": ["Our DFT code projects the states on free atoms' orbitals, made orthogonal by Löwdin's method, and our own script averages over energy, so counts and shares are approximate.", "A shell's centre is the mean energy of the middle 80% of its filled states, over all its element's atoms, and its marks are the means around their 10% and 90% points. Its count includes its share of the bonds, so a formally empty shell has one too.", "Energies are from the Fermi level, and states are counted down to −12 eV, or −17 for La 5d. A shell may have gaps between its marks, so its centre is a mean and needn't be a level. Weight in a distant band can pull a mark far out, and the centre too.", "Densities of states are of both spins, and are converged to about 5%, except beside narrow peaks and in dips. Those at the Fermi level are averaged over about 0.1 eV, so beside a steep edge they take in its tail.", "The rest of the states lies in shells that aren't named, such as most elements' outer s, or in no orbital, as between the atoms. Most metals' empty p shells aren't projected on, so their neighbours' counts and shares take in part of that weight.", "The d shell of La is wide enough to take in part of the neighbours' states, so its weight in the filled states and at the Fermi level can be too high.", "The f shell of La is empty in the free atom, so its count is mixed in from other states, and its weight in the filled states and at the Fermi level depends much on the projection.", "These states are calculated without spin–orbit coupling, which would split Au 5d."], "caution": "The crystal's structure or ground state is in some doubt; see the notes after the results.", "structure": {"cell": {"a": 8.758, "b": 12.897, "c": 6.548, "beta": 104.07}, "sites": [["La", "8f", 0.1075, 0.1646, 0.0282], ["La", "8f", 0.1959, 0.4181, 0.4277], ["Ru", "4e", 0, 0.9995, 0.25], ["Au", "4e", 0, 0.6259, 0.25]], "relaxed_in": "r²SCAN", "starting_structure": "a calculated one from the Alexandria database"}, "values": {"filled_shells": {"La 5d": {"electrons_per_atom": 2.2, "centre_eV": -1.59, "lower_mark_eV": -4.1, "upper_mark_eV": -0.2}, "La 4f": {"electrons_per_atom": 0.2, "centre_eV": -1.55, "lower_mark_eV": -3.9, "upper_mark_eV": -0.2}, "Ru 4d": {"electrons_per_atom": 7.3, "centre_eV": -2.24, "lower_mark_eV": -2.9, "upper_mark_eV": -1.3}, "Au 5d": {"electrons_per_atom": 9.5, "centre_eV": -4.92, "lower_mark_eV": -5.1, "upper_mark_eV": -4.8}}, "states_at_the_fermi_level_per_eV_per_atom": 0.96, "mean_states_per_eV_per_atom_in_ranges_from_the_fermi_level": {"−1.5 to 0 eV": 0.84, "−0.3 to 0 eV": 0.94, "0 to 0.3 eV": 1.0, "0 to 1.5 eV": 1.33}, "shares_at_the_fermi_level_percent": {"La 5d": 69, "Ru 4d": 7, "La 4f": 7, "Au 5d": 2, "the rest": 16}, "states_at_the_fermi_level_per_eV_per_atom_of_its_element": {"La 5d": 0.99, "La 4f": 0.1, "Ru 4d": 0.42, "Au 5d": 0.087}}, "ground_state": {"method": "r²SCAN", "program": "our DFT code", "energy_above_hull_meV_per_atom": 42, "magnetic_order": "ferromagnetic", "kind_of_order_is_decided_in_this_method": false}, "notes_on_the_results": {"notes": ["Within 1.5 eV of the Fermi level the density of states, per eV and atom and averaged over about 0.1 eV, is highest (1.97) at the upper end of that range. Within 1.5 eV of the Fermi level it is lowest (0.68) at −0.90 eV.", "The remaining notes are on the crystal's structure and ground state.", "The magnetic order is undecided, since the lowest states are too close to rank with confidence. DFT often gives a metal weak moments that the real one lacks, so this one's may not be real."]}, "run_times": {"this_property": ["Our DFT code, r²SCAN single point with density of states (12 atoms, 150 k-points, 1,100-point k-mesh for the density of states, spin-polarised): 3.6 min on 16 vCPUs (AMD EPYC)."]}}